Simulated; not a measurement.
{"formula": "RbPuSnS3", "space_group": "P2_1/m", "property": "Bader charges", "method": {"name": "r²SCAN+rVV10, with Bader's analysis of the density", "program": "our DFT code", "known_error": "In our tests on over 100 crystals, our DFT code's and VASP's mean charges of an element differed by 0.01 e in the median, and by about 0.3 e at most, in perchlorates, where our DFT code's match a calculation with all the electrons."}, "notes": ["Sites are numbered by element in the order of the structure's list, and are given only where an element's atoms differ by 0.05 e or more.", "A Bader charge is not an oxidation state: in a salt it's usually smaller, and in an alloy it also counts how the atoms share the space.", "Our own script averages the atoms' charges, and gives any maximum of the density on a bond between two like atoms of a non-metal or metalloid to those atoms.", "The values leave out spin–orbit coupling.", "The remaining notes are on the crystal's structure and ground state.", "A partly filled 5f shell has several states in r²SCAN, and a calculation can end in one that is up to 0.1 eV per atom above the lowest, with another gap and another ranking of the magnetic orders.", "r²SCAN puts the filled 5f levels of plutonium too high and the empty ones too low, so the real gap may be much wider than r²SCAN's.", "With spin–orbit coupling a gap in r²SCAN+rVV10 is usually too narrow, so it needn't be nearer the real one than the gap without.", "r²SCAN+rVV10 can choose the wrong magnetic order, or give one to a crystal that really has none."], "caution": "The crystal's structure or ground state is in some doubt; see the notes after the results.", "structure": {"cell": {"a": 8.36, "b": 4.083, "c": 11.329, "beta": 107.1}, "sites": [["Rb", "2e", 0.2175, 0.25, 0.2529], ["Pu", "2e", 0.6393, 0.25, 0.15], ["Sn", "2e", 0.1559, 0.25, 0.5623], ["S", "2e", 0.1158, 0.25, 0.7745], ["S", "2e", 0.5976, 0.25, 0.8997], ["S", "2e", 0.6381, 0.25, 0.3997]], "relaxed_in": "r²SCAN+rVV10", "starting_structure": "a calculated one from the Alexandria database"}, "values": {"mean_charges_e": {"Rb": 0.83, "Pu": 1.81, "Sn": 0.87, "S": -1.17}, "charges_of_unlike_sites_e": {"S1": -1.18, "S2": -1.27, "S3": -1.06}, "mean_basin_volumes_Å3": {"Rb": 29.3, "Pu": 20.7, "Sn": 25.2, "S": 34.1}}, "ground_state": {"method": "r²SCAN+rVV10", "program": "our DFT code", "energy_above_hull_meV_per_atom": 42, "magnetic_order": "ferromagnetic", "kind_of_order_is_decided_in_this_method": false}, "notes_on_the_results": {"notes": ["The basins leave out 4% of the cell, where the density is under 0.001 electrons per bohr³.", "The remaining notes are on the crystal's structure and ground state.", "The ground state's moments on plutonium are the spins alone, without the orbital moments that spin–orbit coupling brings. The real moments on plutonium, and their order, may be quite different, or they may vanish.", "The magnetic order is undecided, since an order that lay near or below parallel spins in rougher runs has no final run on this structure.", "A distortion to a lower symmetry shifts atoms by up to 0.01 Å, which is averaged out in the structure that is given."]}, "run_times": {"this_property": ["Our DFT code, r²SCAN+rVV10 single point with Bader charges, with its SCF unconverged (48 atoms, 36 k-points, spin-polarised): 19 min on 16 vCPUs (AMD EPYC).", "Our DFT code, r²SCAN+rVV10 single point with Bader charges (48 atoms, 36 k-points, spin-polarised): 66 min on 32 vCPUs (Intel Xeon).", "Together these used 40 vCPU-hours."]}}